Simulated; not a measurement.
{"formula": "Ti2NiB2", "space_group": "P4/mbm", "property": "orbital make-up of the electronic states", "method": {"name": "r²SCAN, with Löwdin's projections of the states", "program": "our DFT code", "known_error": "In our tests on 61 crystals, our DFT code and VASP agreed within 0.05 eV on a centre and 1 point on a share nine times in ten, but another choice of orbitals often changes a share by 10 to 60% of itself, and typically moves a centre by 0.1 eV, or by 0.3 for an early metal's d and 0.7 for a metal's p."}, "notes": ["Our DFT code projects the states on free atoms' orbitals, made orthogonal by Löwdin's method, and our own script averages over energy, so counts and shares are approximate.", "A shell's centre is the mean energy of the middle 80% of its filled states, over all its element's atoms, and its marks are the means around their 10% and 90% points. Its count includes its share of the bonds, so a formally empty shell has one too.", "Energies are from the Fermi level, and states are counted down to −12 eV, or −17 for Ti 3d and B 2p. A shell may have gaps between its marks, so its centre is a mean and needn't be a level. Weight in a distant band can pull a mark far out, and the centre too.", "Densities of states are of both spins, and are converged to about 5%, except beside narrow peaks and in dips. Those at the Fermi level are averaged over about 0.1 eV, so beside a steep edge they take in its tail.", "The rest of the states lies in shells that aren't named, such as most elements' outer s, or in no orbital, as between the atoms. Most metals' empty p shells aren't projected on, so their neighbours' counts and shares take in part of that weight."], "caution": "The crystal's structure or ground state is in some doubt; see the notes after the results.", "structure": {"cell": {"a": 5.503, "c": 3.416}, "sites": [["Ti", "4g", 0.1757, 0.6757, 0], ["Ni", "2b", 0, 0, 0.5], ["B", "4h", 0.3824, 0.8824, 0.5]], "relaxed_in": "r²SCAN", "starting_structure": "a calculated one from the Alexandria database"}, "values": {"filled_shells": {"Ti 3d": {"electrons_per_atom": 2.9, "centre_eV": -2.36, "lower_mark_eV": -6.0, "upper_mark_eV": -0.4}, "Ni 3d": {"electrons_per_atom": 8.6, "centre_eV": -2.79, "lower_mark_eV": -4.2, "upper_mark_eV": -1.4}, "B 2p": {"electrons_per_atom": 2.7, "centre_eV": -3.53, "lower_mark_eV": -7.1, "upper_mark_eV": -1.4}}, "states_at_the_fermi_level_per_eV_per_atom": 0.55, "mean_states_per_eV_per_atom_in_ranges_from_the_fermi_level": {"−1.5 to 0 eV": 0.49, "−0.3 to 0 eV": 0.52, "0 to 0.3 eV": 0.64, "0 to 1.5 eV": 0.52}, "shares_at_the_fermi_level_percent": {"Ti 3d": 61, "Ni 3d": 22, "B 2p": 10, "the rest": 8}, "states_at_the_fermi_level_per_eV_per_atom_of_its_element": {"Ti 3d": 0.84, "Ni 3d": 0.61, "B 2p": 0.13}}, "ground_state": {"method": "r²SCAN", "program": "our DFT code", "energy_above_hull_meV_per_atom": 58, "magnetic_order": "none"}, "notes_on_the_results": {"notes": ["Within 1.5 eV of the Fermi level the density of states, per eV and atom and averaged over about 0.1 eV, is highest (0.68) at the lower end of that range. Within 1.5 eV of the Fermi level it is lowest (0.39) at −0.70 eV.", "The remaining notes are on the crystal's structure and ground state.", "Another structure of this formula, one from Alexandria in space group Cmmm, lies 33 meV per atom below the crystal."]}, "run_times": {"this_property": ["Our DFT code, r²SCAN single point with density of states (10 atoms, 490 k-points, 2,736-point k-mesh for the density of states): 8 s on 16 vCPUs (AMD EPYC)."]}}